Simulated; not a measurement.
{"formula": "K2Cd3Ge2S8", "space_group": "C2", "property": "electric field gradients and quadrupole couplings", "method": {"name": "r²SCAN+rVV10", "program": "dft", "known_error": "In our tests on 74 crystals, 83 quadrupole couplings of various elements lay typically 10% from the measured ones, and within 25% four times in five, though small ones can be far off."}, "notes": ["The gradients are for atoms at rest. Vzz is the tensor's principal value of largest size. A coupling is the size of eQVzz/h, for the isotope's tabulated quadrupole moment Q (Stone, IAEA, INDC(NDS)-0833, 2021). A site's number counts its element's sites in the structure's order.", "The remaining notes are on the crystal's structure and ground state.", "The gap in r²SCAN+rVV10 is typically 20 to 30% too narrow, by our tests."], "caution": "Some of these results are doubtful; see the notes after them.", "values": {"sites": {"K": {"Vzz_1e21_V_per_m2": 0.5, "asymmetry": 0.8, "Vzz_axis": "at 81° to its shortest bond (to S)", "isotope": "39K", "quadrupole_coupling_size_MHz": 0.724, "highest_NQR_line_MHz": 0.399}, "Cd1": {"Vzz_1e21_V_per_m2": -14.6, "asymmetry": 0.62}, "Cd2": {"Vzz_1e21_V_per_m2": 14.0, "asymmetry": 0.57}, "Cd3": {"Vzz_1e21_V_per_m2": -25.7, "asymmetry": 0.32}, "Ge": {"Vzz_1e21_V_per_m2": 2.79, "asymmetry": 0.94, "isotope": "73Ge", "quadrupole_coupling_size_MHz": 13.2, "highest_NQR_line_MHz": 2.04}, "S1": {"Vzz_1e21_V_per_m2": 13.3, "asymmetry": 0.82, "isotope": "33S", "quadrupole_coupling_size_MHz": 22.3, "highest_NQR_line_MHz": 12.3}, "S2": {"Vzz_1e21_V_per_m2": -12.8, "asymmetry": 0.95, "isotope": "33S", "quadrupole_coupling_size_MHz": 21.5, "highest_NQR_line_MHz": 12.2}, "S3": {"Vzz_1e21_V_per_m2": -10.9, "asymmetry": 0.99, "isotope": "33S", "quadrupole_coupling_size_MHz": 18.3, "highest_NQR_line_MHz": 10.5}, "S4": {"Vzz_1e21_V_per_m2": 13.2, "asymmetry": 1.0, "isotope": "33S", "quadrupole_coupling_size_MHz": 22.1, "highest_NQR_line_MHz": 12.7}}}, "structure": {"cell": {"a": 9.34, "b": 8.356, "c": 9.532, "beta": 92.57}, "sites": [["K", "4c", 0.2204, 0, 0.7202], ["Cd", "2a", 0, 0.2677, 0], ["Cd", "2a", 0, 0.732, 0], ["Cd", "2b", 0, 0.666, 0.5], ["Ge", "4c", 0.2378, 0.479, 0.7598], ["S", "4c", 0.0347, 0.3463, 0.749], ["S", "4c", 0.0682, 0.8244, 0.2482], ["S", "4c", 0.2458, 0.1077, 0.0357], ["S", "4c", 0.2505, 0.6415, 0.5781]], "relaxed_in": "r²SCAN+rVV10", "starting_structure": "a calculated one from the Open Quantum Materials Database"}, "ground_state": {"method": "r²SCAN+rVV10", "program": "dft", "energy_above_hull_meV_per_atom": 21, "magnetic_order": "none"}, "notes_on_the_results": {"notes": ["Where the asymmetry is near 1, Vzz's sign and axis say little."]}, "run_times": {"this_property": ["r²SCAN+rVV10 single point with electric field gradients (15 atoms, 100 k-points): 9 s on 16 vCPUs (AMD EPYC)."]}}